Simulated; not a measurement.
{"formula": "NiAgAu4", "space_group": "P4/mmm", "property": "magnetic moments under pressure", "method": {"name": "r²SCAN, from cells of slightly less and more volume with the shape and atoms relaxed, at 0 K", "program": "dft", "known_error": "In our tests of r²SCAN on three strongly magnetic metals, the net moment's fall with pressure was within 12% of the measured one in two of them, but three times too small in YFe₂, and in 29 crystals whose d ln m/d ln V was 1 or more, another meta-GGA found no magnetic order in half, and typically differed by a factor of two in the rest."}, "notes": ["The values leave out spin–orbit coupling.", "The remaining notes are on the crystal's structure and ground state.", "r²SCAN can give a metal moments that are too large, or that the real one lacks, and can choose the wrong order."], "caution": "Some of these results are doubtful; see the notes after them.", "structure": {"cell": {"a": 2.877, "c": 11.848}, "sites": [["Ni", "1a", 0, 0, 0], ["Ag", "1d", 0.5, 0.5, 0.5], ["Au", "2g", 0, 0, 0.3239], ["Au", "2h", 0.5, 0.5, 0.1433]], "relaxed_in": "r²SCAN", "starting_structure": "a calculated one from the Alexandria database"}, "values": {"log_moment_slope_with_log_volume": 2.84, "hydrostatic_bulk_modulus_GPa": 144}, "ground_state": {"method": "r²SCAN", "program": "dft", "energy_above_hull_meV_per_atom": 51, "magnetic_order": "antiferromagnetic"}, "notes_on_the_results": {"notes": ["With 2% less and more volume (steps of 0.02 in ln V), and the shape and atoms relaxed, in the same magnetic order, the pressure changes by +3.04 and −2.73 GPa, which is a bulk modulus of 144 GPa. Each 1% of volume changes a by 0.25% and c by 0.49%.", "The integral of the spin density's size, which is 0.14 μB per atom, changes by −6.42% when squeezed and by +4.96% when stretched, so d ln m/d ln V is 2.84.", "Its elastic constants didn't settle whether the structure is mechanically stable, and these results are for it with its symmetry kept.", "The remaining notes are on the crystal's structure and ground state.", "In its magnetic order, a distortion strains the crystal by up to 0.3%, which is averaged out in the structure that is given."]}, "run_times": {"this_property": ["r²SCAN relaxation in a fixed cell, 8 runs (12 atoms, 432 k-points, spin-polarised): from 20 s (1 step) to 81 s (3 steps) on 16 vCPUs, summing to 5.0 min."]}}